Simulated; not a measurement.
{"material": "amorphous Ge₃₄Te₅₇S₉", "family": "selector and phase-change alloys", "design": {"base": "Te", "second": "Ge", "second_percent": 34, "third": "S", "third_percent": 9, "fourth": null, "fourth_percent": 0}, "nominal_atomic_percent": {"Ge": 34.0, "S": 9.0, "Te": 57.0}, "method": "One cell of this glass, which learned potentials quenched from the melt and DFT then relaxed. One cell's values scatter about the glass's. The melts were cooled under a load, which was chosen to bring six trial glasses near their measured densities. So fast a quench leaves more disorder than a real glass has, and the composition may really crystallise or unmix. VASP then calculated the cells in r²SCAN+rVV10 at one k-point, without spin. A cell counts as relaxed if no force is over 0.15 eV/Å. A learned potential proposes how the ions follow a strain or a field, and directions in which it slides are pinned. That can leave one cell's modulus a fifth too high. The moduli are Voigt's averages, an upper bound. Neighbours are counted within 0.4 Å of the sum of their covalent radii but not across four-membered rings, and their means are over the atoms. The mean bond length averages each kind of bond's median. The formation energy is from the elements' crystals and molecules, whose runs had their own cutoff and k-meshes, with no correction. The electrons' responses are plain r²SCAN's. The spectrum is of independent electrons on a finer mesh, with the empty bands raised by HSE06's shift. Tauc's line is fitted where α is 100,000 to 400,000 per cm. The index is at 1550 nm, from that spectrum alone. The index leaves out the defects' absorption, below the Tauc gap or under 0.25 eV in r²SCAN. A nearly gapless cell's index can be a fifth from the others'.", "check_against_measurements": {"summary": "Against measurements on chalcogenide films and glasses, this method's mean error, and its root-mean-square error in a change, were: density 3% low and 4% (32 cases, and 1 with no value); Young's modulus 14% low and 20% (32 cases); index 7% high and 11% (18 cases); dielectric constant κ 4% high and 24% (8 cases, and 2 with no value); Tauc gap 22% low and 29% (27 cases). Over amorphous materials of all sorts, they were 1% high and 2% for 50 bond lengths, and 1% high and 13% for 53 coordination numbers. Between like materials the Tauc gap did no better than predicting no change. There were too few cases to judge dielectric constant κ. No formation energy or thermal conductivity was compared.", "properties": {"density": {"bar": "met", "least_change_taken_as_resolved": "10%"}, "Young's modulus": {"bar": "missed, with an error in a change of 20%, against a bar of 13% and 44% for predicting no change", "least_change_taken_as_resolved": "22%"}, "refractive index": {"bar": "missed, with an error in a change of 11%, against a bar of 3.5% and 22% for predicting no change", "least_change_taken_as_resolved": "13%"}, "mean bond length": {"bar": "missed, with an error in a change of 2.7% among films, against a bar of 2% and 22% for predicting no change", "least_change_taken_as_resolved": "4%"}, "mean coordination number": {"bar": "missed, with an error in a change of 13% (15% among films), against a bar of 10% and 69% for predicting no change", "least_change_taken_as_resolved": "17%"}}, "failed": {"Tauc gap, between like materials": "an error in a change of 29%, against a bar of 9% and 24% for predicting no change"}}, "atoms_in_the_cell": {"Ge": 34, "S": 9, "Te": 57}, "density_g_per_cm3": 5.084, "youngs_modulus_gpa": 21.349, "mean_coordination": 2.66, "mean_bond_length_angstrom": 2.614, "formation_energy_ev_per_atom": 0.02, "static_dielectric_constant": 24.1, "refractive_index": 4.252, "tauc_gap_ev": 0.56, "bulk_modulus_gpa": 16.923, "shear_modulus_gpa": 8.277, "electronic_dielectric_constant": 14.234, "hse06_gap_between_levels_at_gamma_ev": 0.671, "failures": [], "structure_from_the_learned_potential": {"cubic_cell_side_angstrom": 14.697, "positions_angstrom": {"Ge": [[12.055, 1.344, 13.683], [14.324, 2.42, 11.302], [12.357, 13.728, 2.081], [13.103, 6.65, 0.867], [1.126, 8.762, 1.468], [4.295, 3.359, 6.808], [6.479, 7.969, 9.533], [9.937, 7.252, 14.273], [9.316, 8.66, 8.605], [6.765, 12.828, 10.794], [5.243, 10.057, 9.395], [1.56, 2.578, 1.933], [7.391, 1.95, 8.211], [2.919, 6.828, 8.805], [5.458, 5.691, 1.895], [13.218, 1.014, 7.647], [1.979, 0.217, 7.19], [4.484, 6.552, 14.368], [10.834, 0.018, 10.54], [1.532, 5.924, 12.743], [5.285, 0.994, 9.1], [12.531, 10.191, 0.166], [8.945, 5.189, 7.375], [2.63, 12.352, 4.505], [0.256, 9.676, 8.088], [8.018, 3.772, 14.062], [5.98, 12.577, 3.574], [3.967, 8.688, 3.731], [10.516, 4.169, 4.318], [6.673, 11.813, 0.142], [4.58, 2.35, 0.423], [6.831, 2.095, 2.97], [11.942, 7.157, 6.588], [0.388, 9.062, 11.984]], "S": [[7.366, 11.486, 2.255], [6.305, 1.03, 0.929], [8.336, 8.752, 10.603], [10.542, 3.588, 6.564], [11.16, 5.578, 0.428], [0.617, 1.831, 7.913], [13.558, 2.977, 13.332], [3.97, 2.802, 8.966], [2.406, 5.488, 0.053]], "Te": [[3.786, 9.116, 1.191], [0.766, 10.664, 3.459], [6.066, 0.562, 11.525], [13.076, 13.766, 12.763], [6.855, 3.394, 6.06], [6.994, 9.423, 13.833], [3.237, 9.414, 7.921], [4.203, 12.685, 14.562], [6.947, 11.825, 8.36], [3.865, 13.733, 2.482], [4.907, 11.161, 11.765], [9.843, 1.75, 12.39], [3.738, 13.661, 8.585], [0.621, 12.811, 6.523], [0.732, 0.608, 3.541], [0.391, 10.628, 14.188], [3.341, 1.404, 5.311], [12.224, 2.485, 9.605], [4.021, 3.54, 2.78], [7.344, 7.986, 7.072], [12.352, 8.778, 2.301], [10.992, 6.693, 8.977], [5.408, 3.916, 13.255], [2.861, 8.108, 11.973], [9.125, 12.351, 11.804], [10.171, 6.822, 4.74], [11.743, 1.539, 1.583], [5.827, 6.961, 4.127], [7.377, 13.998, 5.209], [10.965, 12.251, 0.445], [13.326, 3.949, 4.363], [10.247, 10.936, 7.85], [9.004, 0.458, 3.259], [0.192, 13.513, 1.482], [1.587, 8.2, 4.709], [5.425, 5.591, 9.78], [8.346, 6.06, 12.656], [11.533, 0.974, 5.472], [1.644, 4.04, 10.927], [12.513, 9.735, 6.585], [0.183, 7.171, 9.136], [8.033, 3.894, 9.858], [11.227, 9.086, 12.855], [11.958, 13.071, 4.556], [8.534, 8.555, 1.315], [8.139, 13.832, 13.925], [2.305, 1.364, 14.417], [2.778, 5.406, 6.413], [0.05, 4.875, 2.141], [14.218, 10.922, 10.377], [14.111, 5.686, 6.52], [9.154, 0.075, 8.333], [13.027, 13.188, 8.327], [7.846, 4.579, 2.011], [13.762, 6.863, 12.812], [4.815, 10.814, 5.169], [0.57, 0.009, 11.337]]}}, "structure_relaxed_by_dft": {"cubic_cell_side_angstrom": 14.853, "positions_angstrom": {"Ge": [[12.151, 1.399, 13.878], [14.423, 2.522, 11.473], [12.664, 13.834, 2.091], [13.21, 6.699, 1.076], [1.089, 9.007, 1.406], [4.293, 3.444, 7.062], [6.683, 8.137, 9.612], [9.988, 7.349, 14.44], [9.497, 8.699, 8.51], [6.947, 13.031, 10.734], [5.39, 10.204, 9.375], [1.707, 2.524, 2.116], [7.319, 1.972, 8.279], [2.955, 6.925, 9.031], [5.422, 5.695, 1.965], [13.427, 0.786, 7.977], [2.073, 0.146, 7.375], [4.477, 6.727, 14.63], [10.886, 0.119, 10.672], [1.461, 6.037, 13.091], [5.25, 1.127, 9.396], [12.635, 10.347, 0.105], [9.063, 5.118, 7.302], [2.614, 12.603, 4.596], [0.158, 9.903, 8.228], [8.087, 3.985, 14.228], [5.861, 12.642, 3.41], [3.961, 8.824, 3.737], [10.742, 3.908, 4.408], [6.718, 11.933, 14.835], [4.766, 2.376, 0.414], [7.049, 1.942, 2.884], [12.115, 7.038, 6.512], [0.219, 9.082, 11.949]], "S": [[7.309, 11.563, 2.135], [6.552, 1.075, 0.748], [8.605, 8.967, 10.546], [10.588, 3.405, 6.664], [11.187, 5.728, 0.57], [0.612, 1.751, 7.954], [13.668, 3.027, 13.525], [4.035, 3.026, 9.26], [2.416, 5.658, 0.225]], "Te": [[3.802, 9.386, 1.215], [0.777, 10.803, 3.532], [6.333, 0.615, 11.714], [13.109, 13.985, 12.86], [6.808, 3.451, 6.14], [7.012, 9.552, 13.782], [3.274, 9.492, 8.09], [4.327, 12.928, 14.445], [6.986, 12.055, 8.269], [3.838, 13.81, 2.211], [5.049, 11.361, 11.698], [9.902, 1.818, 12.713], [3.51, 14.065, 9.288], [0.916, 12.794, 6.691], [0.74, 0.549, 3.622], [0.304, 10.832, 14.259], [3.609, 1.337, 5.645], [12.403, 2.568, 9.695], [4.235, 3.378, 2.871], [7.441, 7.994, 7.105], [12.433, 8.999, 2.27], [11.149, 6.745, 8.927], [5.463, 4.088, 13.443], [2.756, 8.17, 12.222], [9.309, 12.498, 11.796], [10.354, 6.617, 4.665], [11.944, 1.476, 1.655], [5.814, 7.075, 4.121], [7.235, 14.19, 5.022], [11.136, 12.436, 0.488], [13.636, 3.81, 4.533], [10.387, 10.806, 7.27], [9.167, 0.272, 3.24], [0.392, 13.571, 1.552], [1.569, 8.309, 4.687], [5.681, 5.728, 9.983], [8.443, 6.234, 12.719], [11.786, 0.744, 5.805], [1.633, 4.153, 11.226], [12.772, 9.613, 6.436], [0.191, 7.355, 9.233], [8.092, 3.951, 9.898], [11.349, 9.137, 12.999], [12.287, 13.134, 4.593], [8.443, 8.635, 1.196], [8.308, 13.899, 13.952], [2.383, 1.537, 14.633], [2.912, 5.549, 6.59], [0.121, 4.676, 2.233], [13.885, 11.135, 10.377], [14.352, 5.687, 6.599], [9.107, 0.138, 8.356], [12.611, 13.192, 8.648], [7.87, 4.686, 2.087], [13.82, 6.949, 13.154], [4.772, 10.947, 5.197], [0.506, 0.092, 11.49]]}}, "run_times": ["melt and quench on a learned NEP in LAMMPS, and an anneal on PET-MAD-S 1.6, 6 runs (100 atoms): 1,023 to 1,437 s each on 4 vCPUs (AMD EPYC).", "r²SCAN+rVV10 relaxation in VASP, 6 runs (100 atoms): 655 to 1,507 s each on 16 vCPUs (AMD EPYC, Intel Xeon).", "r²SCAN response to a field in VASP, 4 runs (100 atoms): 2,412 to 4,969 s each on 16 vCPUs (AMD EPYC, Intel Xeon).", "r²SCAN+rVV10 force constants in VASP, 4 runs (100 atoms): 624 to 947 s each on 16 vCPUs (AMD EPYC, Intel Xeon).", "r²SCAN+rVV10 elastic constants in VASP, 6 runs (100 atoms): 703 to 1,587 s each on 16 vCPUs (AMD EPYC, Intel Xeon).", "HSE06 levels in VASP, 4 runs (100 atoms): 206 to 367 s each on 16 vCPUs (AMD EPYC).", "r²SCAN optical spectrum in VASP, 4 runs (100 atoms): 651 to 1,021 s each on 16 vCPUs (AMD EPYC, Intel Xeon)."]}